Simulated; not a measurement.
{"formula": "Sc2TiO5", "space_group": "Pnma", "property": "lattice thermal conductivity", "of": {"temperature_K": 300}, "method": {"name": "the phonons' Boltzmann equation with three-phonon, four-phonon and isotope scattering, and wave-like tunnelling between branches, on forces from r²SCAN", "program": "The DFT code, phono3py 4.13 and FourPhonon 1.3, with our own scripts for the force constants", "known_error": "In our tests near 300 K, some in PBEsol, crystals that were too anharmonic for this method or had imaginary modes came out at 0.3 to 4 times the measured value."}, "notes": ["The crystal is taken as perfectly ordered, and any mixing of its elements on one kind of site, as in a solid solution, would usually lower the conductivity, and greatly if their masses differ widely.", "An element's sites are numbered in the order in which the structure lists them.", "Wavevectors q are in the reciprocal axes of the conventional cell.", "The remaining notes are on the crystal's structure and ground state.", "In a wide-gap oxide of Ti, V, Nb, Ta, Mo or W, the gap in r²SCAN is typically 0 to 15% below the measured edge of absorption, by our tests."], "caution": "Some of these results are doubtful; see the notes after them.", "structure": {"cell": {"a": 7.02, "b": 3.515, "c": 14.432}, "sites": [["Sc", "4c", 0.0715, 0.25, 0.0968], ["Sc", "4c", 0.1484, 0.25, 0.7264], ["Ti", "4c", 0.1278, 0.25, 0.4285], ["O", "4c", 0.2879, 0.25, 0.3284], ["O", "4c", 0.353, 0.25, 0.5063], ["O", "4c", 0.3706, 0.25, 0.1486], ["O", "4c", 0.4232, 0.25, 0.6855], ["O", "4c", 0.4394, 0.25, 0.9461]], "relaxed_in": "r²SCAN", "starting_structure": "a calculated one from the Alexandria database"}, "values": {"conductivity_W_per_m_K": null}, "ground_state": {"method": "r²SCAN", "program": "dft", "energy_above_hull_meV_per_atom": 32, "magnetic_order": "none"}, "notes_on_the_results": {"notes": ["The conductivity isn't settled, since at 300 K the calculated widths of its phonons are on average 17.8% of their frequencies, counting none as over 100%, and we trust this perturbation theory only up to 8%. The fitted force constants give no imaginary phonon.", "The solution itself came to 1.98 W/(m K), as a mean over directions. That and the figures below may be far off, and count as no values. In our tests, crystals that were too anharmonic mostly came out at 0.4 to 0.9 times their measured conductivities, but CuI at 4 times. The force constants were fitted to the forces in 46 randomly displaced supercells, with Born charges found by perturbation theory with r²SCAN.", "By direction, the solution came to 2.17 W/(m K) along a, 2.29 along b and 1.48 along c.", "The heat capacity is 2.81 MJ/(m³ K). In displacements as large as classical thermal motion's, the cubic forces are 14% of the harmonic ones. The strongest bonds set that figure, which says little of a loosely held atom. Over all the modes, most of which carry little heat, the phonons' widths are on average 17.8% of their frequencies. Four-phonon collisions make 17% of the scattering of those that carry the heat.", "Half of the heat is carried by phonons below 72 cm⁻¹, and nine tenths below 624, in a spectrum that reaches 922. Half is carried by free paths of over 3.0 nm, in modes that hold 0.43% of the heat capacity. Half is carried by phonons that are faster than 4.1 km/s, and half by those that live longer than 0.77 ps. These medians follow whichever modes still carry the heat, so more scattering can raise them.", "By frequency, in steps of 100 cm⁻¹ from zero, the shares of the heat are 56, 11, 8, 6, 5, 3, 2 and 4%, with 4% above 800. By branch, counted from the lowest at each wavevector, the first 6 carry 10, 38, 5, 2, 1 and 1%, and the other 90 together 43%.", "These are the 8 modes with the largest shares of the heat on this mesh of 165 wavevectors, each with its number of equivalent wavevectors, its frequency, speed and lifetime, and their joint share: branch 2 at q = (1/5, 0, 0), ×2, 49 cm⁻¹, 5.0 km/s, 15 ps, 14.7%; branch 2 at q = (0, 1/11, 0), ×2, 45 cm⁻¹, 5.3 km/s, 13 ps, 13.1%; branch 1 at q = (1/5, 0, 1/3), ×4, 51 cm⁻¹, 3.8 km/s, 4.0 ps, 3.6%; branch 2 at q = (0, 0, 1/3), ×2, 33 cm⁻¹, 4.2 km/s, 4.1 ps, 2.3%; branch 2 at q = (0, 1/11, 1/3), ×4, 55 cm⁻¹, 4.1 km/s, 2.3 ps, 2.2%; branch 3 at q = (1/5, 0, 0), ×2, 79 cm⁻¹, 8.0 km/s, 0.88 ps, 2.2%; branch 2 at q = (1/5, 0, 1/3), ×4, 57 cm⁻¹, 4.5 km/s, 1.7 ps, 2.1%; branch 1 at q = (1/5, 0, 0), ×2, 41 cm⁻¹, 4.2 km/s, 3.0 ps, 2.1%. The modes nearest Γ also stand for the longer waves that the mesh misses, so their shares, and those of the lowest frequencies, depend on the mesh. The four-phonon rates are sampled at random, so the lifetime and share of a mode that is scattered mostly that way can be far off.", "It would be 11% higher without four-phonon scattering, the same with one isotope of each element, and the same by relaxation times. Tunnelling between modes gives 62% of it, or 1.2 W/(m K), which is left out of the shares of the heat above. Our own correction for the longest sound waves, which phono3py's mesh samples poorly, gives 8% of the conductivity. In grains of 100 nm, whose walls scatter every phonon, it is 1.85 W/(m K), or 93% as much. That includes 1.2 W/(m K) of tunnelling, which was calculated again with the walls' scattering added to the modes' widths. Of the heat in those grains, tunnelling aside, half is carried below 125 cm⁻¹ and nine tenths below 699, and the lowest three branches carry 44%. With tunnelling, the conductivity within such a grain is 1.96 W/(m K) along a, 2.12 along b and 1.46 along c. Tunnelling isn't calculated again for the mean values without four-phonon scattering and with one isotope of each element, but is held at 1.2 W/(m K).", "By the fitted force constants, the lowest optical mode at Γ is 68 cm⁻¹, moving the atoms mostly along b, with 45% of its kinetic energy on Sc (28% on Sc2 and 17% on Sc1), 30% on O and 24% on Ti; and the lowest mode of the waves that double the cell, at q = (1/2, 1/2, 1/2), is 42 cm⁻¹, with 53% of its kinetic energy on Sc (50% on Sc2) and 44% on O (26% on O5). A mode can be low because its atoms are heavy, so these shares needn't show which atom is held most loosely.", "At 300 K its phonons are strongly damped. Heat then also shifts their frequencies, which is left out, and can change the value by a third or more.", "A separate calculation of its harmonic spectrum, by frozen waves, found no imaginary mode at its own wavevectors.", "The remaining notes are on the crystal's structure and ground state.", "The crystal lies 32 meV per atom above another structure of this formula, one from the Materials Project in space group Cmc2_1."]}, "run_times": {"this_property": ["Drawing of randomly displaced supercells: 2 s on 4 vCPUs (AMD EPYC).", "r²SCAN single point, 50 runs: from 11 s (128 atoms, 2 k-points) to 66 s (160 atoms, 6 k-points) on 16 vCPUs, summing to 18 min.", "r²SCAN DFPT permittivity and Born charges with their ground state (32 atoms, 30 k-points, further k-points of its own for the field's response): 31 s on 16 vCPUs (AMD EPYC).", "phono3py and FourPhonon, phonon Boltzmann transport with three-phonon scattering and randomly sampled four-phonon processes, after a fit of force constants to given forces (32 atoms, 165 three-phonon q-points): 9.3 min on 16 vCPUs (AMD EPYC).", "Together these used 7.5 vCPU-hours."]}}